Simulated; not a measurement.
{"formula": "C10H12CdN4O4", "space_group": "P-1", "property": "point defect", "of": {"defect": "N vacancy", "site": ["N", "2i", 0.2334, 0.1225, 0.2355]}, "method": {"name": "DD-RSH-CAM supercell at one k-point, with the atoms held where r²SCAN+rVV10 left them after a search in PBEsol, and corrected for its size", "program": "VASP 6.6.1, with our DFT code for the band gap and the permittivities, and pydefect 0.10.1 for the correction", "known_error": "Seven anion vacancies' levels were 0.2 eV from measured ones on average."}, "notes": ["Charges from +3 to −3 were calculated, in a supercell of 93 atoms whose images lie 9.7 Å apart. There, at one mean-value k-point, away from Γ, VASP relaxed 14 defect structures with PBEsol, and then, with r²SCAN+rVV10, the best at each charge that the defect held. A relaxation stops, often at its first step in the second functional, once it is predicted to gain under 4 meV more in the first or 8 meV in the second, and that gain is counted. One that runs out of steps may have up to 50 meV left. The size correction (after Kumagai and Oba) uses a static permittivity of 3.1 to 4.7 by axis. Of two sites it is on the one that is lowest at a charge of +1, by 0.04 eV in PBEsol. Its other charges were started only there, and on another site its levels may differ.", "Only the nearest neighbours are listed, so longer bonds may be left out.", "The remaining notes are on the crystal's structure and ground state.", "The gap in r²SCAN+rVV10 is typically 20 to 30% too narrow, by our tests."], "caution": "Some of these results are doubtful; see the notes after them.", "values": {"host_band_gap_eV": 6.76, "stable_charges": [1, 0, -1], "transition_levels": [{"charges": "+1/0", "above_valence_band_eV": 1.46, "below_conduction_band_eV": 5.29}, {"charges": "0/-1", "above_valence_band_eV": 3.76, "below_conduction_band_eV": 3.0}]}, "structure": {"cell": {"a": 5.011, "b": 6.731, "c": 10.36, "alpha": 74.21, "beta": 84.81, "gamma": 68.72}, "sites": [["Cd", "1a", 0, 0, 0], ["C", "2i", 0.0427, 0.0159, 0.4304], ["C", "2i", 0.0324, 0.0615, 0.669], ["C", "2i", 0.2157, 0.133, 0.3636], ["C", "2i", 0.3647, 0.319, 0.9058], ["C", "2i", 0.456, 0.4723, 0.7907], ["O", "2i", 0.133, 0.2934, 0.8931], ["O", "2i", 0.4786, 0.7725, 0.9891], ["N", "2i", 0.0842, 0.0047, 0.2141], ["N", "2i", 0.2334, 0.1225, 0.2355], ["H", "2i", 0.1632, 0.1607, 0.6626], ["H", "2i", 0.3289, 0.6403, 0.7959], ["H", "2i", 0.3246, 0.2211, 0.3983], ["H", "2i", 0.3483, 0.1813, 0.1542], ["H", "2i", 0.3183, 0.5534, 0.2013], ["H", "2i", 0.5922, 0.5469, 0.3049]], "relaxed_in": "r²SCAN+rVV10", "starting_structure": "a measured one from the Crystallography Open Database"}, "ground_state": {"method": "r²SCAN+rVV10", "program": "our DFT code", "energy_above_hull_meV_per_atom": 179, "magnetic_order": "none"}, "notes_on_the_results": {"notes": ["VASP then ran DD-RSH-CAM on five of the defect's structures and on the perfect cell, with the atoms held. Those are the states that were stable in r²SCAN or might become so, and the hybrid hasn't tested any other charge. The valence-band top is the perfect cell's highest level, moved by r²SCAN's step from its k-point to the true top, and the gap of 6.8 eV is DD-RSH-CAM's by our DFT code. DD-RSH-CAM's share of exact exchange falls from 100% at short range to 38% at long range, which is the inverse of the crystal's electronic permittivity, and is half way between at 0.4 Å.", "As the Fermi level rises through the gap, the defect's charge goes from +1 to 0, then −1. (+1/0) lies 1.46 eV above the valence-band top and 5.29 eV below the conduction-band bottom. (0/−1) lies 3.76 eV above the valence-band top and 3.00 eV below the conduction-band bottom.", "Counting from the valence-band top, the study from r²SCAN+rVV10's energies, in HSE06's gap of 4.9 eV, has (+1/0) at 0.39 eV; (0/−1) at 2.51 eV. That puts (+1/0) 4.55 eV and (0/−1) 2.42 eV below HSE06's conduction-band bottom.", "At a charge of +1, its nearest H (at first 1.05 Å away) moves about 0.6 Å outwards, and 4 atoms have between them formed 1 H–O bond of 1.01 Å and 1 C–N bond of 1.56 Å. At a charge of 0, with one unpaired electron and 68% of the atoms' spin on one N, one H atom nearby moves 1.4 Å, into the empty site, and then has 1 C at 1.09 Å, while one other H atom moves 0.9 Å. At a charge of −1, one H atom nearby moves 1.6 Å, into the empty site, and then has 1 C at 1.09 Å, while 2 other H atoms move 0.9 Å.", "At a charge of +1, DD-RSH-CAM leaves a force of 1.7 eV/Å, net of any in the perfect cell, on an atom, so that state might gain up to some tenths of an eV by relaxing.", "In the study in r²SCAN, the last hole at a charge of +1 is bound hardly more deeply, if at all, than one that traps itself in the perfect crystal, which gains 0.65 eV with its self-interaction avoided. So it may belong or pass to the host, and that charge may not be stable. In our tests on nine oxides of Zn, Cd or main-group metals, DD-RSH-CAM's gap was always wider than the measured one, by 0.7 eV on average. So this gap may be too wide, and levels may lie nearer one edge or both than is given.", "The remaining notes are on the crystal's structure and ground state.", "Its volume ends 7% smaller and its cell's b ends 7% shorter than in the measured structure from which it began. The calculation leaves out thermal and zero-point expansion."]}, "run_times": {"this_property": ["Our DFT code, r²SCAN DFPT permittivity and Born charges with their ground state (31 atoms, 30 k-points, further k-points of its own for the field's response): 20 s on 16 vCPUs (Intel Xeon).", "Our DFT code, RPA@r²SCAN dielectric matrix at one q-point with its ground state (31 atoms, 4 k-points, 1,307 empty bands, 150 eV screening cutoff): 80 s on 16 vCPUs (Intel Xeon).", "Our DFT code, DD-RSH-CAM single point (31 atoms, 24 k-points): 95 s on 16 vCPUs (Intel Xeon).", "Our DFT code, DD-RSH-CAM's screened stand-in single point with band energies (31 atoms, 24 k-points, bands at 1 k-point): 1.8 min on 16 vCPUs (Intel Xeon).", "Our DFT code, r²SCAN single point (31 atoms, 30 k-points): 12 s on 4 vCPUs (AMD EPYC).", "Our DFT code, r²SCAN single point (31 atoms, 144 k-points): 13 s on 16 vCPUs (AMD EPYC).", "Our DFT code, r²SCAN single point with band energies, 2 runs (31 atoms, 30 k-points): 7 s (bands at 29 k-points) and 16 s (bands at 129 k-points) on 16 vCPUs (AMD EPYC).", "Our DFT code, HSE06 single point with band energies (31 atoms, 24 k-points, bands at 1 k-point): 2.2 min on 16 vCPUs (Intel Xeon).", "Our DFT code, r²SCAN single point with band energies (31 atoms, 72 k-points, bands at 4 k-points): 10 s on 16 vCPUs (Intel Xeon).", "Our DFT code, r²SCAN DFPT Γ-point phonons, permittivity and Born charges with their ground state (31 atoms, 30 k-points, further k-points of its own for the field's response): 81 s on 16 vCPUs (Intel Xeon).", "pydefect, finite-size charge corrections, 19 runs: 2 to 3 s each on 4 vCPUs, summing to 42 s.", "Its runs, timed or not, include those on the perfect crystal, and the semilocal search for the defect's structures."]}}